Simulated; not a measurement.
{"material": "LaAl₀.₅Sc₀.₅O₃/KTaO₃ on SrTiO₃(001)", "family": "junctions of perovskite oxides", "design": {"substrate": "SrTiO3", "face": "001", "first": "LaAl0.5Sc0.5O3", "second": "KTaO3"}, "junction": "LaAl₀.₅Sc₀.₅O₃/KTaO₃ on SrTiO₃(001)", "structure": "perovskite", "substrate": "SrTiO₃", "face": "(001)", "method": {"program": "dft", "version": "0.2.0 for most permittivities and relaxations of superlattices", "settings": "PAW at 520 eV. Each layer is relaxed in r²SCAN as a strained bulk crystal. Its band edges are those of a dielectric-dependent hybrid, which is PBE0 with its share of exact exchange set once to the inverse of the layer's electronic permittivity in r²SCAN. r²SCAN adds the shifts from a finer k-mesh and from spin–orbit coupling. The potentials at the atoms of an r²SCAN superlattice line up the two layers, whose middles are held while the interfaces relax, and the barriers are the mean of its two interfaces'."}, "check_against_measurements": {"summary": "The barrier for holes was compared with five measured junctions (Schafranek et al., 2011; Treske et al., 2015; Baniecki et al., 2017; Kim et al., 2019; Hoffmann et al., 2026), which are too few for a verdict. Two of the five are photoemission values that their authors think 0.3 and 0.4 eV too small, and two more junctions were left out since laboratories disagree. Its mean error was 0.58 eV in a value, more than the measured values' mean size of 0.34 eV, and 0.43 eV in a change between two junctions, which beats predicting no change (0.73 eV) only through one of the five. Two barriers calculated as 1.1 eV were measured as 0.16 and 0.30 eV, and one calculated as −0.54 eV as 0.15 eV. HSE06, which hadn't been chosen beforehand, did better on the same five, with 0.37 eV in a value and 0.16 eV in a change. The barrier for electrons did worse than predicting no change, with a mean error of 1.2 eV on six junctions, whose values were derived from valence offsets and gaps, or from tunnelling fits that their authors call underestimates (Kim et al., 2017 and 2019; Cho et al., 2021). Alloys and the gaps are unchecked.", "properties": {"barrier for holes": {"bar": "missed, with too few cases, an error in a change of 0.43 eV, against a bar of 0.35 and 0.73 for predicting no change, and an error in a value of 0.58 eV, against a bar of 0.17", "least_change_taken_as_resolved": "0.75 eV"}}, "failed": {"barrier for electrons": "an error in a change of 0.83 eV, against a bar of 0.13 and 0.27 for predicting no change"}}, "warnings": "An alloy is one small ordered cell, the interfaces are undoped, and the atoms don't vibrate. Whether a layer could be grown, or would relax its strain, separate or take another structure, is untested. Each bulk layer keeps a centre of inversion, so a ferroelectric is calculated unpolarised. The superlattice's free planes can polarise. In five junctions with a titanate, barring their moves in the plane changed the r²SCAN line-up by up to 0.05 eV. Relaxed in the DFT code's r²SCAN, eleven alloys' lattice constants lay from 0.1% below to 0.8% above the interpolated ones, so an alloy's strains can be out by that much. Two B cations in equal amounts are in rock-salt order, whose gap may be far from a random alloy's. The layers share an AO plane at one interface and a BO₂ plane at the other, and the barriers are the mean of the two. Those planes leave no charge even where the cations' valences differ, so any electron gas is left out.", "definitions": "The barrier for electrons is the second layer's conduction edge less the first's, and that for holes is the first's valence edge less the second's. Of the four methods, the last is the result, and the only one that the check against measurements speaks of. The substrate only sets the lattice in the plane. Strain is positive under tension, against a lattice that in an alloy is interpolated linearly between calculated ones.", "barriers_from_the_first_layer_into_the_second_eV": {"r²SCAN": {"electrons": -2.425, "holes": 0.232}, "HSE06": {"electrons": -2.542, "holes": 0.2}, "dielectric-dependent hybrid": {"electrons": -2.577, "holes": 0.117}, "that hybrid with spin–orbit coupling": {"electrons": -2.73, "holes": 0.127}}, "calculated_alignment": "staggered (type II)", "layers": [{"material": "LaAl₀.₅Sc₀.₅O₃", "is_an_ordered_model_of_an_alloy": true, "strains_along_the_cell_vectors_in_the_plane_percent": [-0.43, -0.43], "principal_strains_in_the_plane_percent": [-0.43, -0.43], "strain_along_the_growth_percent": 0.42, "mean_bonds_A": {"Al–O": 1.915, "Sc–O": 2.076}, "mean_B_O_B_angles_degrees": {"in the plane": 158.4, "across the plane": 156.7}, "electronic_permittivity_r2scan": 4.55, "share_of_exact_exchange": 0.22, "orbitals_of_the_edges_r2scan": {"valence": {"O 2p": 0.952, "La 5p": 0.022, "La 5d": 0.021}, "conduction": {"O 2p": 0.032, "Sc 3d": 0.364, "La 5d": 0.092, "La 4f": 0.507}}, "gap_eV": {"r²SCAN": 4.874, "HSE06": 5.983, "dielectric-dependent hybrid": 6.459, "that hybrid with spin–orbit coupling": 6.456}, "structure_before_relaxing_A": {"symbols": ["O", "O", "O", "O", "O", "O", "O", "O", "O", "O", "O", "O", "Al", "Sc", "Sc", "Al", "La", "La", "La", "La"], "cell": [[5.524, 0.0, 0.0], [0.0, 5.524, 0.0], [0.0, 0.0, 7.866435]], "positions": [[1.2429, 1.5191, -0.196662], [4.0049, 1.2429, 0.196662], [1.5191, 4.2811, -0.196662], [4.2811, 4.0049, 0.196662], [0.276198, 0.0, 1.966609], [2.485802, 2.762, 1.966609], [1.2429, 1.5191, 4.12988], [4.0049, 1.2429, 3.736555], [1.5191, 4.2811, 4.12988], [4.2811, 4.0049, 3.736555], [-0.276198, 0.0, 5.899826], [3.038198, 2.762, 5.899826], [0.0, 0.0, 0.0], [2.762, 2.762, 0.0], [0.0, 0.0, 3.933218], [2.762, 2.762, 3.933218], [2.762, 0.0, 1.966609], [0.0, 2.762, 1.966609], [2.762, 0.0, 5.899826], [0.0, 2.762, 5.899826]]}, "structure_after_relaxing_A": {"symbols": ["O", "O", "O", "O", "O", "O", "O", "O", "O", "O", "O", "O", "Al", "Sc", "Sc", "Al", "La", "La", "La", "La"], "cell": [[5.524, 0.0, 0.0], [0.0, 5.524, 0.0], [0.042972, 0.0, 7.878562]], "positions": [[1.208747, 1.481484, 7.572752], [4.059708, 1.175678, 0.304617], [1.507263, 4.348322, 7.573945], [4.358225, 4.042516, 0.30581], [0.410314, 0.06125, 1.888813], [2.373172, 2.82325, 2.050468], [1.319194, 1.586322, 4.243898], [3.949261, 1.280516, 3.633471], [1.617711, 4.243484, 4.245091], [4.247777, 3.937678, 3.634664], [5.156658, -0.06125, 5.989749], [3.193799, 2.70075, 5.828094], [0.0, 0.0, 0.0], [2.762, 2.762, 0.0], [0.021486, 0.0, 3.939281], [2.783486, 2.762, 3.939281], [2.808732, -0.123189, 1.976517], [-0.025247, 2.638811, 1.962764], [2.758239, 0.123189, 5.902045], [0.068218, 2.885189, 5.915798]]}}, {"material": "KTaO₃", "is_an_ordered_model_of_an_alloy": false, "strains_along_the_cell_vectors_in_the_plane_percent": [-2.11, -2.11], "principal_strains_in_the_plane_percent": [-2.11, -2.11], "strain_along_the_growth_percent": 0.8, "mean_bonds_A": {"Ta–O": 1.972}, "mean_B_O_B_angles_degrees": {"in the plane": 179.8, "across the plane": 180.0}, "electronic_permittivity_r2scan": 4.86, "share_of_exact_exchange": 0.206, "orbitals_of_the_edges_r2scan": {"valence": {"O 2p": 0.999}, "conduction": {"Ta 5d": 1.0}}, "gap_eV": {"r²SCAN": 2.68, "HSE06": 3.64, "dielectric-dependent hybrid": 3.999, "that hybrid with spin–orbit coupling": 3.854}, "structure_before_relaxing_A": {"symbols": ["O", "O", "O", "O", "O", "O", "O", "O", "O", "O", "O", "O", "Ta", "Ta", "Ta", "Ta", "K", "K", "K", "K"], "cell": [[5.524, 0.0, 0.0], [0.0, 5.524, 0.0], [0.0, 0.0, 8.082705]], "positions": [[1.2429, 1.5191, -0.202078], [4.0049, 1.2429, 0.202078], [1.5191, 4.2811, -0.202078], [4.2811, 4.0049, 0.202078], [0.276186, 0.0, 2.020676], [2.485814, 2.762, 2.020676], [1.2429, 1.5191, 4.24343], [4.0049, 1.2429, 3.839274], [1.5191, 4.2811, 4.24343], [4.2811, 4.0049, 3.839274], [-0.276186, 0.0, 6.062029], [3.038186, 2.762, 6.062029], [0.0, 0.0, 0.0], [2.762, 2.762, 0.0], [0.0, 0.0, 4.041352], [2.762, 2.762, 4.041352], [2.762, 0.0, 2.020676], [0.0, 2.762, 2.020676], [2.762, 0.0, 6.062029], [0.0, 2.762, 6.062029]]}, "structure_after_relaxing_A": {"symbols": ["O", "O", "O", "O", "O", "O", "O", "O", "O", "O", "O", "O", "Ta", "Ta", "Ta", "Ta", "K", "K", "K", "K"], "cell": [[5.524, 0.0, 0.0], [0.0, 5.524, 0.0], [0.0, 0.0, 8.043456]], "positions": [[1.378832, 1.383162, 8.042561], [4.140832, 1.378838, 0.000896], [1.383168, 4.145162, 8.042561], [4.145168, 4.140838, 0.000896], [0.00083, 0.000186, 2.010864], [2.76117, 2.762186, 2.010864], [1.378832, 1.383162, 4.022624], [4.140832, 1.378838, 4.020832], [1.383168, 4.145162, 4.022624], [4.145168, 4.140838, 4.020832], [5.52317, -0.000186, 6.032592], [2.76283, 2.761814, 6.032592], [0.0, 0.0, -0.0], [2.762, 2.762, -0.0], [0.0, 0.0, 4.021728], [2.762, 2.762, 4.021728], [2.761977, -3e-06, 2.010864], [2.3e-05, 2.761997, 2.010864], [2.762023, 3e-06, 6.032592], [-2.3e-05, 2.762003, 6.032592]]}}], "superlattice": {"thicknesses_A": {"KTaO₃": 22.1, "LaAl₀.₅Sc₀.₅O₃": 25.6}, "atoms_held": [1, 3, 6, 8, 11, 14, 17, 20, 23, 26, 29, 31, 34, 36, 39, 42, 45, 48, 51, 53, 56, 59, 63, 66, 70, 73, 76, 79, 82, 85, 89, 92, 95, 98, 102, 105, 108, 111, 115, 118], "structure_before_relaxing_A": {"symbols": ["O", "O", "O", "O", "O", "O", "O", "O", "O", "O", "O", "O", "O", "O", "O", "O", "O", "O", "O", "O", "O", "O", "O", "O", "O", "O", "O", "O", "O", "O", "O", "O", "O", "Ta", "Ta", "Ta", "Ta", "Ta", "Ta", "Ta", "Ta", "Ta", "Ta", "Ta", "K", "K", "K", "K", "K", "K", "K", "K", "K", "K", "K", "O", "O", "O", "O", "O", "O", "O", "O", "O", "O", "O", "O", "O", "O", "O", "O", "O", "O", "O", "O", "O", "O", "O", "O", "O", "O", "O", "O", "O", "O", "O", "O", "O", "O", "O", "O", "O", "O", "O", "Al", "Al", "Al", "Sc", "Sc", "Sc", "Sc", "Sc", "Sc", "Sc", "Al", "Al", "Al", "La", "La", "La", "La", "La", "La", "La", "La", "La", "La", "La", "La", "La"], "cell": [[5.524, 0.0, 0.0], [0.0, 5.524, 0.0], [0.139659, 0.0, 47.72483]], "positions": [[1.518491, 1.383162, 47.723935], [1.378832, 1.383162, 8.042561], [1.378832, 1.383162, 16.086017], [4.140832, 1.378838, 8.044352], [4.140832, 1.378838, 16.087808], [1.522827, 4.145162, 47.723935], [1.383168, 4.145162, 8.042561], [1.383168, 4.145162, 16.086017], [4.145168, 4.140838, 8.044352], [4.145168, 4.140838, 16.087808], [5.52483, 0.000186, 2.010864], [5.52483, 0.000186, 10.05432], [5.52483, 0.000186, 18.097776], [2.76117, 2.762186, 2.010864], [2.76117, 2.762186, 10.05432], [2.76117, 2.762186, 18.097776], [1.378832, 1.383162, 4.022624], [1.378832, 1.383162, 12.06608], [1.378832, 1.383162, 20.109536], [4.140832, 1.378838, 4.020832], [4.140832, 1.378838, 12.064288], [4.140832, 1.378838, 20.107744], [1.383168, 4.145162, 4.022624], [1.383168, 4.145162, 12.06608], [1.383168, 4.145162, 20.109536], [4.145168, 4.140838, 4.020832], [4.145168, 4.140838, 12.064288], [4.145168, 4.140838, 20.107744], [5.52317, 5.523814, 6.032592], [5.52317, 5.523814, 14.076048], [2.76283, 2.761814, 6.032592], [2.76283, 2.761814, 14.076048], [2.76283, 2.761814, 22.119504], [0.0, 0.0, -0.0], [5.524, 0.0, 8.043456], [5.524, 0.0, 16.086912], [2.762, 2.762, 8.043456], [2.762, 2.762, 16.086912], [5.524, 0.0, 4.021728], [5.524, 0.0, 12.065184], [5.524, 0.0, 20.10864], [2.762, 2.762, 4.021728], [2.762, 2.762, 12.065184], [2.762, 2.762, 20.10864], [2.761977, 5.523997, 2.010864], [2.761977, 5.523997, 10.05432], [2.761977, 5.523997, 18.097776], [5.524023, 2.761997, 2.010864], [5.524023, 2.761997, 10.05432], [5.524023, 2.761997, 18.097776], [2.762023, 3e-06, 6.032592], [2.762023, 3e-06, 14.076048], [5.523977, 2.762003, 6.032592], [5.523977, 2.762003, 14.076048], [5.523977, 2.762003, 22.119504], [1.176518, 1.481484, 23.783335], [1.21949, 1.481484, 31.661896], [1.262462, 1.481484, 39.540458], [4.070451, 1.175678, 24.393762], [4.113423, 1.175678, 32.272323], [4.156395, 1.175678, 40.150885], [4.059708, 1.175678, 0.304617], [1.475034, 4.348322, 23.784528], [1.518006, 4.348322, 31.66309], [1.560978, 4.348322, 39.541651], [4.368968, 4.042516, 24.394954], [4.41194, 4.042516, 32.273516], [4.454912, 4.042516, 40.152078], [4.358225, 4.042516, 0.30581], [0.421057, 0.06125, 25.977958], [0.464029, 0.06125, 33.85652], [0.507001, 0.06125, 41.735081], [2.383915, 2.82325, 26.139613], [2.426887, 2.82325, 34.018174], [2.469859, 2.82325, 41.896736], [1.329937, 1.586322, 28.333042], [1.372909, 1.586322, 36.211604], [1.415881, 1.586322, 44.090166], [3.960004, 1.280516, 27.722616], [4.002976, 1.280516, 35.601178], [4.045948, 1.280516, 43.47974], [1.628454, 4.243484, 28.334236], [1.671426, 4.243484, 36.212798], [1.714398, 4.243484, 44.091359], [4.25852, 3.937678, 27.723809], [4.301492, 3.937678, 35.602371], [4.344464, 3.937678, 43.480932], [5.124429, 5.46275, 22.200332], [5.167401, 5.46275, 30.078893], [5.210373, 5.46275, 37.957455], [5.253345, 5.46275, 45.836018], [3.204542, 2.70075, 29.917238], [3.247514, 2.70075, 37.7958], [3.290486, 2.70075, 45.674362], [5.534743, 0.0, 24.089145], [5.577715, 0.0, 31.967706], [5.620687, 0.0, 39.846268], [2.772743, 2.762, 24.089145], [2.815715, 2.762, 31.967706], [2.858687, 2.762, 39.846268], [2.762, 2.762, -0.0], [5.556229, 0.0, 28.028426], [5.599201, 0.0, 35.906987], [5.642173, 0.0, 43.785549], [2.794229, 2.762, 28.028426], [2.837201, 2.762, 35.906987], [2.880173, 2.762, 43.785549], [2.819475, 5.400811, 26.065661], [2.862447, 5.400811, 33.944224], [2.905419, 5.400811, 41.822786], [5.509496, 2.638811, 26.051908], [5.552468, 2.638811, 33.93047], [5.59544, 2.638811, 41.809032], [2.72601, 0.123189, 22.112628], [2.768982, 0.123189, 29.99119], [2.811954, 0.123189, 37.869752], [2.854926, 0.123189, 45.748314], [5.602961, 2.885189, 30.004942], [0.121933, 2.885189, 37.883504], [0.164905, 2.885189, 45.762066]]}, "structure_after_relaxing_A": {"symbols": ["O", "O", "O", "O", "O", "O", "O", "O", "O", "O", "O", "O", "O", "O", "O", "O", "O", "O", "O", "O", "O", "O", "O", "O", "O", "O", "O", "O", "O", "O", "O", "O", "O", "Ta", "Ta", "Ta", "Ta", "Ta", "Ta", "Ta", "Ta", "Ta", "Ta", "Ta", "K", "K", "K", "K", "K", "K", "K", "K", "K", "K", "K", "O", "O", "O", "O", "O", "O", "O", "O", "O", "O", "O", "O", "O", "O", "O", "O", "O", "O", "O", "O", "O", "O", "O", "O", "O", "O", "O", "O", "O", "O", "O", "O", "O", "O", "O", "O", "O", "O", "O", "Al", "Al", "Al", "Sc", "Sc", "Sc", "Sc", "Sc", "Sc", "Sc", "Al", "Al", "Al", "La", "La", "La", "La", "La", "La", "La", "La", "La", "La", "La", "La", "La"], "cell": [[5.524, 0.0, 0.0], [0.0, 5.524, 0.0], [0.139659, 0.0, 47.72483]], "positions": [[1.30057, 1.507503, 47.351728], [1.378832, 1.383162, 8.042561], [1.373346, 1.387633, 16.06757], [4.140832, 1.378838, 8.044352], [4.136109, 1.374407, 16.091651], [1.644019, 4.358581, 47.335274], [1.383168, 4.145162, 8.042561], [1.387596, 4.147535, 16.070575], [4.145168, 4.140838, 8.044352], [4.147665, 4.134991, 16.104637], [5.621406, 0.006724, 2.007772], [5.52483, 0.000186, 10.05432], [5.569738, 0.003597, 18.097669], [2.671173, 2.771227, 2.095268], [2.76117, 2.762186, 10.05432], [2.716348, 2.738895, 18.088475], [1.379525, 1.364091, 4.083363], [1.378832, 1.383162, 12.06608], [1.580281, 1.174504, 20.280331], [4.152051, 1.375589, 4.015611], [4.140832, 1.378838, 12.064288], [4.299392, 1.513084, 20.042756], [1.364998, 4.139761, 4.085095], [1.383168, 4.145162, 12.06608], [1.266421, 4.010853, 20.166521], [4.143071, 4.151557, 4.016738], [4.145168, 4.140838, 12.064288], [3.97582, 4.306251, 20.065435], [5.504944, 5.523648, 6.04724], [5.52317, 5.523814, 14.076048], [2.774393, 2.761521, 6.062537], [2.76283, 2.761814, 14.076048], [2.911326, 2.800905, 22.023123], [-0.048637, 0.006688, 0.083279], [5.524, 0.0, 8.043456], [5.526993, 0.001007, 16.092705], [2.762, 2.762, 8.043456], [2.758816, 2.760619, 16.067885], [5.528522, -0.005669, 4.091783], [5.524, 0.0, 12.065184], [5.509677, -0.01505, 20.141741], [2.753838, 2.756463, 4.006584], [2.762, 2.762, 12.065184], [2.773658, 2.744618, 20.09117], [2.766294, 5.506675, 2.058234], [2.761977, 5.523997, 10.05432], [2.760142, 5.523312, 18.062597], [5.502663, 2.742127, 2.05749], [5.524023, 2.761997, 10.05432], [5.520911, 2.771378, 18.061948], [2.76235, -0.002099, 6.051474], [2.762023, 3e-06, 14.076048], [5.520946, 2.759682, 6.051412], [5.523977, 2.762003, 14.076048], [5.556917, 2.727989, 22.235742], [1.425961, 1.237327, 23.933556], [1.21949, 1.481484, 31.661896], [1.271059, 1.476404, 39.525351], [4.215304, 1.244482, 24.306167], [4.113423, 1.175678, 32.272323], [4.163847, 1.187103, 40.124831], [3.939075, 1.127474, 0.004348], [1.430586, 4.232579, 23.960442], [1.518006, 4.348322, 31.66309], [1.553277, 4.340757, 39.525338], [4.24471, 4.183875, 24.348922], [4.41194, 4.042516, 32.273516], [4.444486, 4.053309, 40.127311], [4.408998, 3.931955, -0.005544], [0.371164, 0.034479, 26.024179], [0.464029, 0.06125, 33.85652], [0.502878, 0.057817, 41.676327], [2.432969, 2.786408, 26.16508], [2.426887, 2.82325, 34.018174], [2.475358, 2.827366, 41.85404], [1.309418, 1.615185, 28.329082], [1.372909, 1.586322, 36.211604], [1.411705, 1.58184, 43.993412], [3.937367, 1.246934, 27.762512], [4.002976, 1.280516, 35.601178], [4.049038, 1.288278, 43.432207], [1.674467, 4.275634, 28.314374], [1.671426, 4.243484, 36.212798], [1.702071, 4.24393, 44.002665], [4.313026, 3.889999, 27.734907], [4.301492, 3.937678, 35.602371], [4.339464, 3.941468, 43.443229], [5.33521, 5.486985, 22.083095], [5.172067, 5.455454, 30.088923], [5.210373, 5.46275, 37.957455], [5.30301, 5.48664, 45.717225], [3.200119, 2.705983, 29.924065], [3.247514, 2.70075, 37.7958], [3.238631, 2.694398, 45.605595], [5.593808, -0.033671, 24.147468], [5.577715, 0.0, 31.967706], [5.61837, 0.002328, 39.816198], [2.781285, 2.721384, 24.13117], [2.815715, 2.762, 31.967706], [2.860223, 2.764493, 39.821911], [2.750975, 2.786871, 0.02975], [5.553588, 0.007081, 28.043462], [5.599201, 0.0, 35.906987], [5.651108, 0.000301, 43.689921], [2.811999, 2.760515, 28.039318], [2.837201, 2.762, 35.906987], [2.865715, 2.769453, 43.730514], [2.801287, 5.428721, 26.077885], [2.862447, 5.400811, 33.944224], [2.900687, 5.407386, 41.774174], [5.536971, 2.682611, 26.018293], [5.552468, 2.638811, 33.93047], [5.601724, 2.647367, 41.762214], [2.781782, -0.048249, 22.377289], [2.771572, 0.131201, 29.995964], [2.811954, 0.123189, 37.869752], [2.865444, 0.15263, 45.647192], [5.604095, 2.892806, 29.998828], [0.121933, 2.885189, 37.883504], [0.112785, 2.877459, 45.654357]]}}, "run_times": ["r²SCAN relaxation of a strained layer in the DFT code, 4 runs (20 atoms): 23 to 124 s each on 16 vCPUs (AMD EPYC, Intel Xeon).", "r²SCAN bands and permittivity of a strained layer in the DFT code, 2 runs (20 atoms): 101 to 137 s each on 16 vCPUs (Intel Xeon).", "r²SCAN, HSE06, dielectric-dependent hybrid and spin–orbit levels of a strained layer in the DFT code, 2 runs (20 atoms): 169 to 190 s each on 16 vCPUs (Intel Xeon).", "r²SCAN relaxation of the superlattice (120 atoms): 367 s on 16 vCPUs (Intel Xeon)."]}